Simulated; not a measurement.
{"formula": "SrPdGe", "space_group": "I4_1md", "property": "electric field gradients and quadrupole couplings", "method": {"name": "r²SCAN", "program": "our DFT code", "known_error": "In our tests on 74 crystals, 83 quadrupole couplings of various elements lay typically 10% from the measured ones, and within 25% four times in five, though small ones can be far off."}, "notes": ["The gradients are for atoms at rest. Vzz is the tensor's principal value of largest size. A coupling is the size of eQVzz/h, for the isotope's tabulated quadrupole moment Q (Stone, IAEA, INDC(NDS)-0833, 2021).", "The gradient at Pd is what is left of large parts that cancel. In our repeats of gradients over 0.3 × 10²¹ V/m² that passed our other checks, our DFT code's and VASP's sizes differed by over a quarter at 3 of 36 sites of Pd and 12 of 55 of Pt."], "caution": "Some of these results are doubtful; see the notes after them.", "structure": {"cell": {"a": 4.504, "c": 14.232}, "sites": [["Sr", "4a", 0, 0, 0], ["Pd", "4a", 0, 0, 0.4104], ["Ge", "4a", 0, 0, 0.5828]], "relaxed_in": "r²SCAN", "starting_structure": "a calculated one from the Alexandria database"}, "values": {"sites": {"Sr": {"Vzz_1e21_V_per_m2": 1.72, "asymmetry": 0.35, "isotope": "87Sr", "quadrupole_coupling_size_MHz": 12.7, "highest_NQR_line_MHz": 2.09}, "Pd": {"Vzz_1e21_V_per_m2": -9.88, "asymmetry": 0.4, "isotope": "105Pd", "quadrupole_coupling_size_MHz": 158, "highest_NQR_line_MHz": 45.9}, "Ge": {"Vzz_1e21_V_per_m2": -6.06, "asymmetry": 0.36, "Vzz_axis": "at right angles to c", "isotope": "73Ge", "quadrupole_coupling_size_MHz": 28.7, "highest_NQR_line_MHz": 4.74}}}, "ground_state": {"method": "r²SCAN", "program": "our DFT code", "energy_above_hull_meV_per_atom": 34, "magnetic_order": "none"}, "notes_on_the_results": {"notes": ["By Löwdin's projections, Ge's p orbital along the axis of Vzz holds 1.06 electrons, and the two across it 0.97 each on average. These counts move charge from anions to cations, so they compare only between sites with like neighbours, and to about 0.03 electron. In our tests an imbalance of under 0.2 electron followed the gradient poorly.", "At Sr and Pd, a coarser mesh of k-points may change the gradient by up to a quarter, or by 0.04 × 10²¹ V/m² where it is small.", "The remaining notes are on the crystal's structure and ground state.", "The crystal lies 34 meV per atom above another structure of this formula, one from Alexandria in space group P2_1/c."]}, "run_times": {"this_property": ["Our DFT code, r²SCAN single point with electric field gradients (6 atoms, 3,087 k-points): 18 s on 16 vCPUs (Intel Xeon).", "Our DFT code, r²SCAN single point with electric field gradients (6 atoms, 1,200 k-points): 13 s on 4 vCPUs (AMD EPYC).", "Our DFT code, r²SCAN single point (6 atoms, 800 k-points): 14 s on 4 vCPUs (AMD EPYC).", "Together these used 6.6 vCPU-minutes."]}}